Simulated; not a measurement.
{"formula": "NiGa", "space_group": "Pm-3m", "property": "relaxed structure and ground state", "method": {"name": "PBE", "program": "VASP 6.6.1", "in_general": "The crystal is relaxed with density functional theory in VASP, a plane-wave PAW code, using PBE, a GGA functional, with spin. DFT starts from a learned potential's guess (PET-MAD or PET-OMat) where that lies near the starting structure, and from the starting structure too where the guess goes far. A few collinear magnetic orders are tried wherever a moment survives, and the relaxation keeps the starting symmetry unless such an order lowers it. All this is at 0 K, for perfectly ordered crystals, without zero-point energy, spin–orbit coupling, a Hubbard U or long-range dispersion forces. VASP gives the energies, forces and stresses, and our own optimiser moves the atoms and the cell, with the stress corrected for the finite cutoff."}, "values": {"volume_Å3_per_atom": 12.46, "density_g_per_cm3": 8.56, "formation_energy_eV_per_atom": -0.35, "band_gap_eV": 0.0, "magnetic_order": "none"}, "structure": {"cell": {"a": 2.921}, "sites": [["Ni", "1a", 0, 0, 0], ["Ga", "1b", 0.5, 0.5, 0.5]], "relaxed_in": "PBE", "starting_structure": "a measured one from the Crystallography Open Database", "before_relaxation": {"space_group": "Pm-3m", "cell": {"a": 2.886}, "sites": [["Ni", "1a", 0, 0, 0], ["Ga", "1b", 0.5, 0.5, 0.5]]}}, "measured": ["Measured at an unlisted temperature: a = 2.886 Å (Guérin and Guivarc’h, Journal of Applied Physics 66, 2122, 1989; COD 1523760). The relaxed volume is 3.7% larger."], "notes_on_the_results": {"notes": ["Relaxed NiGa: space group Pm-3m, 2 atoms in the primitive cell, 12.46 Å³ per atom, 8.56 g/cm³", "Neighbours: Ni has 8 Ga at 2.53 Å and 6 Ni at 2.92 Å. Ga has 8 Ni at 2.53 Å and 6 Ga at 2.92 Å.", "Formation energy: −0.350 eV per atom, from ferromagnetic fcc Ni (space group Fm-3m) and α-Ga (space group Cmce).", "Magnetism: no moments. No lower state came from starting with parallel spins.", "Band gap (PBE): none, so it is a metal. The density of states at the Fermi level, averaged over about 0.1 eV, is 0.44 per eV per atom."]}, "run_times": {"this_calculation": ["VASP, PBE single point, 3 runs (2 atoms, light settings): from 9 s (1,458 k-points) to 20 s (1,458 k-points, spin-polarised) on 16 vCPUs (AMD EPYC), summing to 42 s.", "The learned potential PET-OMat, finite-difference Hessian to precondition DFT's relaxation, 2 runs (2 atoms): 11 to 12 s each on 4 vCPUs (AMD EPYC).", "VASP, PBE relaxation, 2 runs (2 atoms): 20 s (4,394 k-points, 1 step) and 23 s (2,048 k-points, 2 steps) on 16 vCPUs (AMD EPYC).", "VASP, PBE single point with band energies (2 atoms, 2,048 k-points, bands at 176 k-points): 19 s on 16 vCPUs (AMD EPYC).", "Together these used 29 vCPU-minutes."]}}